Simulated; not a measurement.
{"property": "hyperfine couplings of a paramagnetic defect, as ESR and ENDOR would see them", "host": "β-Ga₂O₃", "formula": "Ga2O3", "defect": "an interstitial O", "symbol": "O_i", "charge": -1, "spin_S": "1/2", "method": "Every coupling is calculated by DFT, and not measured, in the plane-wave PAW program VASP 6.6.1 (a patched build), with the tensors as in Szász, Hornos, Marsman and Gali (Phys. Rev. B 88, 075202). Each is under its method's name: the screened hybrid HSE06; DD-PBE0, an unscreened hybrid with a share of 1/ε∞ = 0.265 of exact exchange (with ε∞ from r²SCAN in our DFT code); the meta-GGA r²SCAN; or the GGA PBEsol. With less exact exchange a trapped carrier tends to spread further. The cell has 170 sites, on r²SCAN's lattice from our DFT code, with the Γ point alone, a cutoff of 405 eV and the PAW files Ga_d_GW and O. The starting structure and the spin came from an earlier search over sites, shapes and spins, in r²SCAN and HSE06 in our DFT code. HSE06 relaxed it at that spin, aiming at forces under 0.05 eV/Å. Each method was then made self-consistent at that one structure and spin, from HSE06's orbitals. The contact term includes VASP's perturbative term for the core's polarisation at O, which VASP finds with a GGA's potential in every method. It leaves out the frozen core's polarisation at Ga. The calculation is scalar-relativistic, with no spin–orbit coupling, and so has no g shift and no orbital term. It has no vibrations either. Nuclear spins, moments and abundances are from EasySpin's table, after Stone (IAEA INDC(NDS)-0658 and 0650).", "lab_check": "For nuclei other than transition-metal guests' own, the method passed its check against 73 measured couplings of 45 centres: HSE06's median error in a coupling's size was 7%, with 65 within 30%. DD-PBE0's was 7%, r²SCAN's 10% and PBEsol's 19%. HSE06's median error in 16 measured quadrupole couplings' sizes was 8%, and 58 of 71 centres had the point group of their source's model. Signs weren't checked, and many of the measured values were read from abstracts or from others' tables. Another 8 measured centres have no finished calculation.", "known_error": "In tests in HSE06 on a few centres, the largest coupling of the atom with the most spin changed by up to 7% in a cell twice as large (5 centres, in SiC, AlN, Si₃N₄ and HfO₂), by up to 3% with a higher cutoff and finer grids (9 centres), and by under 1% when relaxed further (10). In the first two of those tests, weaker couplings changed by up to 11% and 6%. All of those were at the Γ point. For five more centres in smaller cells of InGaZnO₄, In₂O₃ and ZnO, three of them at a mean-value point, the higher cutoff and finer grids changed none by over 4%. In narrower gaps the spin reaches further, and the errors are larger: for Se⁺ in Si, in PBEsol, 512 sites on a mesh changed the nearest Si's coupling by about 20%, and a weaker one by over a factor of two. Each PAW file was tested on a few small radicals or free ions, against all-electron X2C in PySCF in the same functional, with the coupling's operator by our own code. Each isotope below has VASP's error in a for the worst test with s-like spin, and for the worst with pure p or d spin, whose a comes from polarisation alone, where there was such a test. Those errors are percentages of the all-electron HSE06 value, and a positive one lies on the side away from zero. With p or d spin, much of r²SCAN's and PBEsol's difference from HSE06 in a is this error in the core's treatment, so b and the atoms' spins compare the functionals more fairly. The field gradients weren't tested in that way. Quadrupole couplings of B, Zn, Ga, Ge and In may be somewhat off. Searching 61 defects again, with three times the random moves, found a lower state at 7 of their 183 stable charges (4%).", "definitions": "Couplings are for H = S·A·I, with the state's whole spin S, and include the sign of the isotope's magnetic moment. The isotropic part a is the contact term. The axial part b is half of the dipolar principal value of largest size, so an axial tensor has a + 2b along its axis and a − b across it. At g = 2, 28.0 MHz splits a line by 1 mT. Vzz is the electric field gradient's principal value of largest size, and η is |Vxx − Vyy|/|Vzz|. In the methods other than HSE06, b and Vzz are from the principal values whose axes lie nearest to HSE06's. An atom's spin is the net spin, in electrons, of all the space that is nearer to it than to any other atom, so a vacancy's is shared among its neighbours. The parts by angular momentum are those within its PAW sphere, which misses much of a diffuse orbital and can take in some of a neighbour's. Places are in Å from the defect's middle. They and the axes are in the Cartesian frame of the primitive cell below. A small v is a vacancy.", "notes": ["In the search this charge was never the lowest, at any Fermi level in the gap, so it would be seen only out of equilibrium, as after light or irradiation."], "structure_in_HSE06": {"in_words": "One O lies between the sites, with 4 Ga at 2.00 to 2.53 Å and 2 O at 2.13 Å.", "atoms_as_element_x_y_z_spin": ["O 0.00 0.00 0.00 0.70", "Ga -1.53 -0.70 -1.08 -0.01", "Ga 1.53 0.71 1.08 -0.01", "O -1.79 -0.84 0.78 0.16", "O 1.80 0.84 -0.78 0.16", "Ga -1.60 0.77 1.81 -0.01", "Ga 1.60 -0.77 -1.81 -0.01", "O -0.28 -0.77 -2.52 0.00", "O 0.28 0.77 2.52 0.00"]}, "spin_on_all_atoms_by_element": {"HSE06": {"Ga": -0.03, "O": 1.03}, "DD-PBE0": {"Ga": -0.03, "O": 1.03}, "r²SCAN": {"Ga": -0.03, "O": 1.03}, "PBEsol": {"Ga": -0.02, "O": 1.02}}, "isotopes": {"¹⁷O": {"I": "5/2", "γ/2π_MHz/T": -5.774, "Q_barn": -0.0256, "natural_abundance_percent": 0.038, "tests_on_radicals": {"with s-like spin": {"all_electron_a_in_HSE06_MHz": -275, "VASP's_error_percent": {"HSE06": 3, "r²SCAN": 15, "PBEsol": 6}}, "with pure p spin": {"all_electron_a_in_HSE06_MHz": -58.8, "VASP's_error_percent": {"HSE06": 5, "r²SCAN": 69, "PBEsol": 19}}, "VASP's_error_in_b_in_HSE06_percent": 2}}, "⁶⁹Ga": {"I": "3/2", "γ/2π_MHz/T": 10.248, "Q_barn": 0.171, "natural_abundance_percent": 60.108, "tests_on_radicals": {"with s-like spin": {"all_electron_a_in_HSE06_MHz": 1783, "VASP's_error_percent": {"HSE06": -1, "r²SCAN": -3, "PBEsol": 0}}, "with pure p spin": {"all_electron_a_in_HSE06_MHz": -310, "VASP's_error_percent": {"HSE06": 22, "r²SCAN": 31, "PBEsol": 5}}, "VASP's_error_in_b_in_HSE06_percent": -2}}}, "about_the_shells": "No symmetry was imposed on the runs. The approximate point group has those of the crystal's operations that keep the nearby atoms within 0.07 Å (0.2 Å in a flexible network, if its bonds match), and the main spins and their couplings within 15%, in HSE06 or on a mesh if one was run. Spins and tensors are averaged over it, since the supercell and its k-point often have less symmetry than the defect. Where they split like nuclei by more than that, the group found is too low. A shell is the nuclei of one element that lie about as far from the defect's middle and whose principal values match within about 5% of the largest, by symmetry or by chance. Its values are their mean, and its place, neighbours and axis are those of one of them. Only the defect's own atoms, those with the most spin and the most strongly coupled are given, and none that lies nearly as close to the defect's image in the next cell. The values are for one frozen structure, whose spin can be gathered on fewer atoms than ESR finds. A real centre that hops or tunnels between like distortions shows their average, and one on another of the host's sites may differ.", "approximate_point_group": "Ci", "shells": [{"nucleus": "¹⁷O", "count": 1, "role": "the defect's own and the one with the most spin in HSE06", "place_Å": "0.00 0.00 0.00", "neighbours": "2 Ga at 2.00 Å and 2 O at 2.13 Å", "spin_on_each_atom": {"HSE06": 0.698, "DD-PBE0": 0.705, "r²SCAN": 0.66, "PBEsol": 0.597}, "spin_in_its_sphere_in_HSE06": {"s": 0.011, "p": 0.614}, "isotropic_a_MHz": {"HSE06": -44.2, "DD-PBE0": -44.1, "r²SCAN": -87.8, "PBEsol": -27.8}, "core's_part_of_a_in_HSE06_MHz": 102, "axial_b_MHz": {"HSE06": -117, "DD-PBE0": -118, "r²SCAN": -111, "PBEsol": -98.4}, "principal_values_in_HSE06_MHz": [-277, 72.8, 71.8], "axis_of_b_in_HSE06": "0.72 0.41 -0.56", "quadrupole_coupling_eQVzz/h_MHz": {"HSE06": -10.0, "DD-PBE0": -10.2, "r²SCAN": -9.1, "PBEsol": -7.7}, "η_in_HSE06": 0.68}, {"nucleus": "¹⁷O", "count": 2, "place_Å": "-1.79 -0.84 0.78", "from_the_nearest_atom_with_the_most_spin_Å": 2.13, "neighbours": "3 Ga at 1.87 to 1.93 Å and 1 O at 2.13 Å", "spin_on_each_atom": {"HSE06": 0.164, "DD-PBE0": 0.162, "r²SCAN": 0.179, "PBEsol": 0.196}, "spin_in_its_sphere_in_HSE06": {"s": 0.007, "p": 0.147}, "isotropic_a_MHz": {"HSE06": -52.3, "DD-PBE0": -53.0, "r²SCAN": -57.5, "PBEsol": -42.2}, "core's_part_of_a_in_HSE06_MHz": 25.0, "axial_b_MHz": {"HSE06": -29.9, "DD-PBE0": -29.5, "r²SCAN": -31.9, "PBEsol": -33.4}, "principal_values_in_HSE06_MHz": [-112, -22.6, -22.2], "axis_of_b_in_HSE06": "0.90 0.33 -0.28", "quadrupole_coupling_eQVzz/h_MHz": {"HSE06": 3.1, "DD-PBE0": 3.13, "r²SCAN": 2.79, "PBEsol": 2.59}, "η_in_HSE06": 0.2}, {"nucleus": "⁶⁹Ga", "count": 2, "place_Å": "-1.53 -0.70 -1.08", "from_the_nearest_atom_with_the_most_spin_Å": 2.0, "neighbours": "5 O at 1.86 to 2.00 Å", "spin_on_each_atom": {"HSE06": -0.009, "DD-PBE0": -0.009, "r²SCAN": -0.009, "PBEsol": -0.007}, "spin_in_its_sphere_in_HSE06": {"s": -0.005, "p": -0.007}, "isotropic_a_MHz": {"HSE06": -81.0, "DD-PBE0": -81.5, "r²SCAN": -76.8, "PBEsol": -66.0}, "axial_b_MHz": {"HSE06": -1.41, "DD-PBE0": -1.45, "r²SCAN": -1.29, "PBEsol": -0.77}, "principal_values_in_HSE06_MHz": [-83.8, -80.2, -78.9], "axis_of_b_in_HSE06": "0.42 -0.23 0.88", "quadrupole_coupling_eQVzz/h_MHz": {"HSE06": -18.4, "DD-PBE0": -18.5, "r²SCAN": -17.8, "PBEsol": -17.3}, "η_in_HSE06": 0.71}, {"nucleus": "⁶⁹Ga", "count": 2, "place_Å": "1.60 -0.77 -1.81", "from_the_nearest_atom_with_the_most_spin_Å": 2.53, "neighbours": "6 O at 1.93 to 2.15 Å", "spin_on_each_atom": {"HSE06": -0.005, "DD-PBE0": -0.005, "r²SCAN": -0.005, "PBEsol": -0.003}, "spin_in_its_sphere_in_HSE06": {"s": -0.002, "p": -0.004, "d": -0.001}, "isotropic_a_MHz": {"HSE06": -32.8, "DD-PBE0": -33.2, "r²SCAN": -30.6, "PBEsol": -24.0}, "axial_b_MHz": {"HSE06": -0.91, "DD-PBE0": -0.93, "r²SCAN": -0.87, "PBEsol": -0.46}, "principal_values_in_HSE06_MHz": [-34.6, -32.2, -31.7], "axis_of_b_in_HSE06": "-0.30 0.75 0.59", "quadrupole_coupling_eQVzz/h_MHz": {"HSE06": 20.3, "DD-PBE0": 20.4, "r²SCAN": 19.7, "PBEsol": 19.4}, "η_in_HSE06": 0.65}, {"nucleus": "⁶⁹Ga", "count": 2, "place_Å": "-1.66 -2.35 1.87", "from_the_nearest_atom_with_the_most_spin_Å": 3.43, "neighbours": "6 O at 1.87 to 2.11 Å", "spin_on_each_atom": {"HSE06": -0.001, "DD-PBE0": -0.001, "r²SCAN": -0.001, "PBEsol": 0.0}, "spin_in_its_sphere_in_HSE06": {"s": -0.001, "p": -0.001, "d": 0.001}, "isotropic_a_MHz": {"HSE06": -18.2, "DD-PBE0": -18.0, "r²SCAN": -21.7, "PBEsol": -18.8}, "axial_b_MHz": {"HSE06": 0.87, "DD-PBE0": 0.85, "r²SCAN": 0.93, "PBEsol": 1.15}, "principal_values_in_HSE06_MHz": [-19.3, -18.9, -16.5], "axis_of_b_in_HSE06": "-0.46 0.75 -0.47", "quadrupole_coupling_eQVzz/h_MHz": {"HSE06": -21.0, "DD-PBE0": -21.1, "r²SCAN": -20.2, "PBEsol": -19.8}, "η_in_HSE06": 0.63}, {"nucleus": "¹⁷O", "count": 2, "place_Å": "3.59 2.38 -1.59", "from_the_nearest_atom_with_the_most_spin_Å": 4.59, "neighbours": "3 Ga at 1.81 to 1.95 Å", "spin_on_each_atom": {"HSE06": 0.009, "DD-PBE0": 0.009, "r²SCAN": 0.012, "PBEsol": 0.016}, "spin_in_its_sphere_in_HSE06": {"s": 0.001, "p": 0.007}, "isotropic_a_MHz": {"HSE06": -7.21, "DD-PBE0": -7.09, "r²SCAN": -9.39, "PBEsol": -10.6}, "core's_part_of_a_in_HSE06_MHz": 1.17, "axial_b_MHz": {"HSE06": -1.69, "DD-PBE0": -1.63, "r²SCAN": -2.12, "PBEsol": -2.63}, "principal_values_in_HSE06_MHz": [-10.6, -5.55, -5.5], "axis_of_b_in_HSE06": "0.66 0.61 -0.43", "quadrupole_coupling_eQVzz/h_MHz": {"HSE06": 6.49, "DD-PBE0": 6.48, "r²SCAN": 6.34, "PBEsol": 6.38}, "η_in_HSE06": 0.15}, {"nucleus": "⁶⁹Ga", "count": 2, "place_Å": "4.36 0.77 -1.17", "from_the_nearest_atom_with_the_most_spin_Å": 4.58, "neighbours": "4 O at 1.83 to 1.91 Å", "spin_on_each_atom": {"HSE06": 0.001, "DD-PBE0": 0.001, "r²SCAN": 0.001, "PBEsol": 0.002}, "isotropic_a_MHz": {"HSE06": -5.96, "DD-PBE0": -5.9, "r²SCAN": -6.3, "PBEsol": -4.58}, "axial_b_MHz": {"HSE06": 0.4, "DD-PBE0": 0.39, "r²SCAN": 0.47, "PBEsol": 0.61}, "principal_values_in_HSE06_MHz": [-6.4, -6.33, -5.16], "axis_of_b_in_HSE06": "0.97 0.09 -0.24", "quadrupole_coupling_eQVzz/h_MHz": {"HSE06": 26.5, "DD-PBE0": 26.6, "r²SCAN": 25.8, "PBEsol": 25.5}, "η_in_HSE06": 0.33}, {"nucleus": "⁶⁹Ga", "count": 2, "place_Å": "-4.53 -3.85 1.16", "from_the_nearest_atom_with_the_most_spin_Å": 6.06, "neighbours": "4 O at 1.81 to 1.86 Å", "spin_on_each_atom": {"HSE06": 0.001, "DD-PBE0": 0.001, "r²SCAN": 0.001, "PBEsol": 0.002}, "spin_in_its_sphere_in_HSE06": {"p": 0.001}, "isotropic_a_MHz": {"HSE06": 4.48, "DD-PBE0": 4.27, "r²SCAN": 7.17, "PBEsol": 10.2}, "axial_b_MHz": {"HSE06": 0.53, "DD-PBE0": 0.51, "r²SCAN": 0.68, "PBEsol": 0.9}, "principal_values_in_HSE06_MHz": [5.54, 4.01, 3.89], "axis_of_b_in_HSE06": "0.50 0.79 0.34", "quadrupole_coupling_eQVzz/h_MHz": {"HSE06": 16.5, "DD-PBE0": 16.6, "r²SCAN": 16.1, "PBEsol": 16.2}, "η_in_HSE06": 0.89}], "agreement_between_methods": {"about": "Each is against HSE06. The overlap is 1 − Σ|s − s′|/Σ(|s| + |s′|) over all atoms, and is 1 where their spins are the same. The counts and the mean are over the shells above that have a principal value of 5 MHz or more in HSE06, and the mean is of the changes' sizes, in the principal value whose axis lies nearest to that of HSE06's largest. DD-PBE0 has nearly HSE06's share of exact exchange in this host, so their agreement is little test.", "DD-PBE0": {"overlap_of_the_atoms'_spins": 0.99, "shells_with_the_same_sign_of_a": "8 of 8", "same_strongest_shell": true, "mean_change_in_the_largest_principal_value_percent": 1}, "r²SCAN": {"overlap_of_the_atoms'_spins": 0.96, "shells_with_the_same_sign_of_a": "8 of 8", "same_strongest_shell": true, "mean_change_in_the_largest_principal_value_percent": 17}, "PBEsol": {"overlap_of_the_atoms'_spins": 0.91, "shells_with_the_same_sign_of_a": "8 of 8", "same_strongest_shell": true, "mean_change_in_the_largest_principal_value_percent": 32}}, "host_crystal": {"space_group": "C2/m", "primitive_cell_Å": ["0.0000 3.0398 0.0000", "-1.3888 0.0000 5.6410", "6.1283 -1.5199 0.0022"], "supercell_matrix": [[-2, -2, -1], [-4, 1, 0], [1, -1, -2]], "nearest_image_Å": 12.6}, "run_times": ["a rough start in PBEsol or PBEsol+U, an HSE06 relaxation, and the couplings in HSE06 and then in the three other methods, in VASP (171 atoms): 6,469 s on 32 vCPUs (AMD EPYC)."]}